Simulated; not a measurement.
{"formula": "NaZr2(PO4)3", "space_group": "R-3c", "property": "large polarons", "method": {"name": "r²SCAN, by Fröhlich's model and Feynman's solution of it, from the band masses, the Born charges and the vibrations at Γ", "program": "dft", "known_error": "In our tests on six simple semiconductors and halides, the electrons' coupling lay within 20% of the value that follows from measurements in five (listed by Devreese, arXiv:cond-mat/0004497) and was half of it in CuCl (whose measured phonon we took from memory), and holes, edges of d or f bands and compounds of Pb, Bi or Po weren't tested."}, "notes": ["Masses are in electron masses, at the polar phonons' energy from each band edge, and α is the Fröhlich coupling. The model leaves out short-range forces, which can trap a carrier whatever its α.", "The remaining notes are on the crystal's structure and ground state.", "The gap in r²SCAN is typically 20 to 30% too narrow, by our tests."], "caution": "Some of these results are doubtful; see the notes after them.", "structure": {"cell": {"a": 8.857, "c": 22.667}, "sites": [["Na", "6b", 0, 0, 0], ["Zr", "12c", 0, 0, 0.1447], ["P", "18e", 0.2917, 0, 0.25], ["O", "36f", 0.0117, 0.1985, 0.1947], ["O", "36f", 0.0231, 0.1934, 0.9145]], "relaxed_in": "r²SCAN", "starting_structure": "a measured one from the Crystallography Open Database"}, "values": {"electron_frohlich_coupling": 10.3, "electron_polaron_binding_meV": null, "electron_polaron_mass_m_e": null, "hole_frohlich_coupling": 5.23, "hole_polaron_binding_meV": 426, "hole_polaron_mass_m_e": null, "mean_longitudinal_polar_phonon_meV": 75}, "ground_state": {"method": "r²SCAN", "program": "dft", "energy_above_hull_meV_per_atom": 0, "magnetic_order": "none"}, "notes_on_the_results": {"notes": ["ε∞ is 2.84 and ε₀ is 9.26, and 1/ε∞ − 1/ε₀, as a mean over directions, is 0.244. The longitudinal polar modes that screen most lie between 46 and 151 meV. One mean stands for them only roughly.", "Electrons, at Γ: the conductivity mass is 8.2, and α uses ⟨√m⟩² = 8.9. Summed over the polar modes, α is 10.32, and with a mean phonon of 75 meV the length √(ħ/2mω) is 2.4 Å. The polaron is bound by 1070 meV, and its mass is 1200. The polaron's binding and mass count as no value, since so strongly coupled a carrier may well trap itself and hop, which a large polaron's model doesn't describe.", "Holes, at Γ: the conductivity mass is 2.1, and α uses ⟨√m⟩² = 2.3. Summed over the polar modes, α is 5.23, and with a mean phonon of 75 meV the length √(ħ/2mω) is 4.7 Å. The polaron is bound by 426 meV, and its mass is 14. With the band's anisotropy, the coupling is taken to add to the polaron's mass as α = 5.92 would in a round band. By direction and band, the masses run from about 1.5 to 6.2 or more, so one mass stands for them only roughly. The polaron's mass counts as no value, since at so strong a coupling it rises steeply with any error in α, and the carrier may trap itself."]}, "run_times": {"this_property": ["r²SCAN DFPT Γ-point phonons, permittivity and Born charges with their ground state (36 atoms, 25 k-points, further k-points of its own for the field's response): 77 s on 16 vCPUs (AMD EPYC).", "r²SCAN single point with band energies (36 atoms, 25 k-points, bands at 56 k-points): 19 s on 16 vCPUs (AMD EPYC).", "Together these used 26 vCPU-minutes."]}}